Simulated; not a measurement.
{"property": "how strain changes a hop's barrier", "host": "WC-type TaN", "formula": "TaN", "defect": "Au on a site of Ta paired with a vacancy of Ta", "symbol": "Au_Ta–v_Ta", "method": "Plane-wave PAW DFT, in a supercell of 96 sites with 5×5×4 k-points, Methfessel–Paxton smearing of 0.2 eV and the defect's own symmetry, at 0 K and without vibrations, dispersion or spin–orbit coupling. The starts are the lowest form and the highest saddle of the lowest path for long-range travel that a search with elastic bands had found in r²SCAN, without strain and with an older build. That path keeps the vacancy within 4.2 Å of the guest. PBEsol relaxed the atoms to 0.005 eV/Å without strain, and to 0.01 at each strain of the series. The saddle, to twice those forces, came from a minimum-mode search on 2×2×2 k-points that tested its curvature and order once but not its ends, and was mostly followed by relaxations across that mode and our own Newton steps along it. r²SCAN and RPBE each moved the atoms again, without strain. Each method has its own lattice and elastic constants, and its cutoff's middle is 510 eV in PBEsol, 570 eV in r²SCAN and 510 eV in RPBE. Each relaxed cell was searched for lower electronic states of that symmetry. A strained one starts from the unstrained structure and magnetic order, so another form may come lower under strain. Dipoles come from the stress less the perfect supercell's, averaged over the defect's own symmetry.", "known_error": "This kind missed its check against measurements. The main methods missed five measured migration volumes, all small and four of them in metals, by 93% of their mean size on average, and one in its sign. PBEsol came within 15% on average of ten activation volumes of diffusion in Cu, Ag, Au and Al, but those are mostly the vacancy's formation. Five interstitials' anisotropies at rest in bcc metals came within 4% on average, though four were measured only as one range. No compound or saddle's anisotropy was checked. The k-mesh suits the barrier and the migration volume, in which its error mostly cancels, but is coarse for each state's own relaxation volume and dipole. ", "definitions": "Strain and stress are positive in tension. The conventional cell's a lies along x and its b in the plane of x and y, and tensors are listed as xx, yy, zz, yz, xz and xy. The elastic dipole is minus the formation energy's slope in the strain, with the atoms' chemical potentials fixed. The relaxation volume is that energy's slope in the pressure, where 1 Å³ is 6.24 meV/GPa. It's the crystal's change of volume at a fixed number of sites. An atom's listed neighbours are only its nearest, and may leave out bonds that are over about a tenth longer. So these volumes and the series leave out the new site that a vacancy's atom may take elsewhere, which its formation volume and enthalpy would include. The barrier is the saddle's energy over the lowest form's, which needn't lie beside it, and leaves out the defect's formation. The migration dipole is the saddle's less the mean over the lowest form's orientations, and a positive migration volume means that pressure raises the barrier. Under biaxial strain the crystal is a film on the named plane with a free face, and under uniaxial stress a bar along the named direction with free sides, both by linear elasticity. Slopes are for the printed orientation under each equivalent plane or direction. The series takes at each sign the one that lowers the energy most, as if the defect could turn, and does so for the form and the saddle separately, so it gives the easiest copy of this hop, which needn't be enough for long-range travel. The barrier's slopes hold only while a strain splits the lowest form's orientations by less than kT.", "notes": ["In this host the slopes under biaxial strain or uniaxial stress may depend on the k-mesh. In three of eight repeats on a finer k-mesh in non-cubic metals, a single defect's slope under biaxial strain or uniaxial stress moved by 12 to 17%, while its volume held.", "Another form lay within 0.15 eV of the lowest, and could fall below it under strain.", "Without strain, one such path runs only within one plane, or any equivalent one, and the search found none as low that spreads further."], "host_crystal": {"space_group": "P-6m2", "a_b_c_Å": {"PBEsol": [2.924, 2.924, 2.871], "r²SCAN": [2.936, 2.936, 2.885], "RPBE": [2.964, 2.964, 2.913]}, "volume_per_atom_Å3": {"PBEsol": 10.63, "r²SCAN": 10.77, "RPBE": 11.08}, "bulk_modulus_GPa": {"PBEsol": 359, "r²SCAN": 356, "RPBE": 319}, "elastic_constants_in_PBEsol_GPa": {"C11": 666, "C12": 216, "C13": 156, "C33": 852, "C44": 254, "C66": 225}}, "lowest_form": {"structure_in_PBEsol": {"point_group_within_0.04_Å": "m", "in_words": "One Au has 6 N at 2.36 to 2.43 Å, and lies on a site of Ta, which in the perfect crystal has 6 neighbours at a mean 2.22 Å. A site of Ta, which in the perfect crystal has 6 neighbours at a mean 2.22 Å, is empty, with 6 N at 2.30 to 2.33 Å from its middle.", "nearest_atoms_Å": ["Au -1.46 0.00 0.00", "N 0.05 -0.94 -1.55", "N 0.05 -0.94 1.55", "N 1.44 1.79 -1.47", "N 1.44 1.79 1.47", "N 3.01 -0.90 -1.47", "N 3.01 -0.90 1.47", "N -1.45 1.86 -1.52", "N -1.45 1.86 1.52", "N -3.09 -0.94 -1.53", "N -3.09 -0.94 1.53"]}, "Bader_charges_and_volumes_in_PBEsol": "Au -0.02 e and 16.5 Å³; the perfect host's N -1.57 e and 9.6 Å³; the perfect host's Ta +1.57 e and 11.6 Å³", "elastic_dipole_eV": {"PBEsol": [6.0, 5.7, -17.5, 0.0, 0.0, 0.0], "r²SCAN": [6.7, 7.3, -18.1, 0.0, 0.0, 0.1], "RPBE": [7.6, 8.0, -15.8, 0.0, 0.0, 0.1]}, "relaxation_volume_Å3": {"PBEsol": -0.4, "r²SCAN": -0.2, "RPBE": 0.4}}, "saddle": {"structure_in_PBEsol": {"point_group_within_0.04_Å": "m", "in_words": "One Au has 2 N at 2.17 Å, and lies 0.45 Å from a site of Ta, which in the perfect crystal has 6 neighbours at a mean 2.22 Å. One Ta lies between the sites, with 2 N at 2.02 Å. A site of Ta, which in the perfect crystal has 6 neighbours at a mean 2.22 Å, is empty, with 6 N at 2.18 to 2.33 Å from its middle. A site of Ta, which in the perfect crystal has 6 neighbours at a mean 2.22 Å, is empty, with 6 N at 2.18 to 2.34 Å from its middle.", "nearest_atoms_Å": ["Au -1.82 -1.08 0.00", "Ta 0.30 0.25 0.00", "N 1.53 0.86 -1.48", "N 1.53 0.86 1.48", "N -3.12 -1.83 -1.57", "N -3.12 -1.83 1.57", "N -1.37 0.93 -1.49", "N 0.12 -1.69 -1.48", "N -1.37 0.93 1.49", "N 0.12 -1.69 1.48", "N 0.02 3.48 -1.50", "N 0.02 3.48 1.50", "N 3.04 -1.76 -1.49", "N 3.04 -1.76 1.49"]}, "change_in_the_cell's_moment_μB": {"PBEsol": 0.0, "r²SCAN": 1.0, "RPBE": 0.0}, "guest's_moment_μB": {"PBEsol": 0.0, "r²SCAN": 0.0, "RPBE": 0.0}, "Bader_charges_and_volumes_in_PBEsol": "Au -0.17 e and 15.0 Å³; Ta +2.21 e and 12.0 Å³", "elastic_dipole_eV": {"PBEsol": [14.9, 5.9, -20.6, 0.0, 0.0, 8.4], "r²SCAN": [15.4, 8.1, -19.8, 0.0, 0.0, 8.1], "RPBE": [16.3, 7.8, -18.6, 0.0, 0.0, 7.4]}, "relaxation_volume_Å3": {"PBEsol": 0.6, "r²SCAN": 1.1, "RPBE": 1.5}}, "hop": {"largest_moves_between_its_ends": "Ta by (1.5, -2.5, 0.0) Å", "barrier_eV": {"PBEsol": 2.93, "r²SCAN": 3.07, "RPBE": 2.94}, "migration_dipole_eV": {"PBEsol": [9.1, 0.1, -3.2, 0.0, 0.0, 8.4], "r²SCAN": [8.5, 1.1, -1.7, 0.0, 0.0, 8.1], "RPBE": [8.6, 0.0, -2.8, 0.0, 0.0, 7.4]}, "migration_volume_Å3": {"PBEsol": 1.0, "r²SCAN": 1.3, "RPBE": 1.1}, "slopes_of_the_barrier": {"meV_per_%_of_biaxial_strain": {"(0 0 1)": {"PBEsol": -103, "r²SCAN": -102, "RPBE": -95}}, "meV_per_%_of_strain_under_uniaxial_stress": {"[1 0 0]": {"PBEsol": -95, "r²SCAN": -83, "RPBE": -89}, "[1 1 0]": {"PBEsol": -101, "r²SCAN": -103, "RPBE": -89}, "[0 1 0]": {"PBEsol": 87, "r²SCAN": 78, "RPBE": 77}}}, "classical_rates_with_an_assumed_prefactor_of_1e13_per_s": {"at_400_°C": {"log10_of_hops_per_s": {"PBEsol": -9.0, "r²SCAN": -10.0, "RPBE": -9.0}, "factor_at_1_GPa_of_pressure": {"PBEsol": 0.89, "r²SCAN": 0.87, "RPBE": 0.89}, "range_of_the_methods_in_decades": 1.0}}}, "agreement_of_the_methods": "Each of the defect's volumes and slopes has 3 methods. Of the 6 that aren't close to zero, they agree on every sign, and their range is a median 13% of the largest size.", "series_in_PBEsol": {"hydrostatic_pressure": {"volume_change_%": [-1.5, 0.0, 1.5], "pressure_GPa": [5.57, 0.0, -5.19], "lowest_form": {"mean_distance_from_Au_to_its_6_nearest_N_Å": [2.383, 2.4, 2.417], "mean_distance_from_an_empty_site_of_Ta_to_its_neighbours_Å": [2.296, 2.314, 2.333]}, "saddle": {"mean_distance_from_Au_to_its_2_nearest_N_Å": [2.162, 2.171, 2.181], "mean_distance_from_an_empty_site_of_Ta_to_its_neighbours_less_any_that_has_left_its_site_Å": [2.247, 2.26, 2.274]}, "barrier_eV": [2.968, 2.932, 2.898]}, "biaxial_strain_on_(0 0 1)": {"strain_%": [-2.0, -1.0, 0.0, 1.0, 2.0], "stress_GPa": [-17.87, -8.59, 0.0, 7.93, 15.24], "volume_change_per_unit_strain": 1.63, "lowest_form": {"mean_distance_from_Au_to_its_6_nearest_N_Å": [2.368, 2.384, 2.4, 2.417, 2.434], "mean_distance_from_an_empty_site_of_Ta_to_its_neighbours_Å": [2.281, 2.298, 2.314, 2.331, 2.349]}, "saddle": {"mean_distance_from_Au_to_its_2_nearest_N_Å": [2.158, 2.164, 2.171, 2.178, 2.185], "mean_distance_from_an_empty_site_of_Ta_to_its_neighbours_less_any_that_has_left_its_site_Å": [2.239, 2.25, 2.26, 2.271, 2.282]}, "barrier_eV": [3.123, 3.031, 2.932, 2.826, 2.711]}, "uniaxial_stress_along_[1 0 0]_unless_another_is_named": {"strain_%": [-1.0, 0.0, 1.0], "stress_GPa": [-6.01, 0.0, 5.63], "volume_change_per_unit_strain": 0.58, "lowest_form": {"direction": ["[0 1 0]", null, "[1 0 0]"], "mean_distance_from_Au_to_its_6_nearest_N_Å": [2.394, 2.4, 2.405], "mean_distance_from_an_empty_site_of_Ta_to_its_neighbours_Å": [2.307, 2.314, 2.319]}, "saddle": {"direction": ["[0 1 0]", null, "[1 1 0]"], "mean_distance_from_Au_to_its_2_nearest_N_Å": [2.175, 2.171, 2.173], "mean_distance_from_an_empty_site_of_Ta_to_its_neighbours_less_any_that_has_left_its_site_Å": [2.258, 2.26, 2.262]}, "barrier_eV": [2.843, 2.932, 2.833]}}, "run_times": ["PBEsol relaxation and search for lower states of the perfect supercell, in the DFT code (96 atoms): 102 s on 32 vCPUs (AMD EPYC).", "PBEsol relaxation and search for lower states, in the DFT code (95 atoms): 1,417 s on 32 vCPUs (AMD EPYC).", "PBEsol relaxations and searches for lower states under strain of the perfect supercell, in the DFT code, 5 runs (96 atoms): 244 to 981 s each on 32 vCPUs (AMD EPYC, Intel Xeon).", "PBEsol relaxations and searches for lower states under strain, in the DFT code, 3 runs (95 atoms): 1,939 to 5,817 s each on 32 vCPUs (AMD EPYC, Intel Xeon).", "PBEsol saddle search, in the DFT code, 2 runs: 477 to 2,252 s each on 32 vCPUs (Intel Xeon).", "PBEsol saddle search and search for lower states, in the DFT code (95 atoms): 4,978 s on 32 vCPUs (AMD EPYC).", "PBEsol saddle searches and searches for lower states under strain, in the DFT code, 3 runs (95 atoms): 2,248 to 6,140 s each on 32 vCPUs (AMD EPYC).", "r²SCAN relaxation and search for lower states of the perfect supercell, in the DFT code (96 atoms): 177 s on 32 vCPUs (AMD EPYC).", "r²SCAN relaxation and search for lower states, in the DFT code (95 atoms): 2,673 s on 32 vCPUs (Intel Xeon).", "r²SCAN saddle search and search for lower states, in the DFT code, in which at least one calculation stopped for want of memory (95 atoms): 4,643 s on 32 vCPUs (AMD EPYC).", "r²SCAN saddle search and search for lower states, in the DFT code (95 atoms): 26,206 s on 32 vCPUs (AMD EPYC).", "RPBE relaxation and search for lower states of the perfect supercell, in the DFT code (96 atoms): 99 s on 32 vCPUs (AMD EPYC).", "RPBE relaxation and search for lower states, in the DFT code (95 atoms): 1,470 s on 32 vCPUs (AMD EPYC).", "RPBE saddle search and search for lower states, in the DFT code (95 atoms): 1,073 s on 32 vCPUs (AMD EPYC)."]}